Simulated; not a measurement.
{"formula": "Na2NiO3", "space_group": "Fddd", "property": "refractive index and optical absorption", "method": {"name": "r²SCAN+U by independent particles, moved to HSE06's gap, without excitons, local fields, phonons or spin–orbit coupling", "program": "dft"}, "notes": ["The onsets share the error of HSE06's gap. In our tests on eight compounds of Cr, Fe, Co or Ni without moments, HSE06's gap was always wider than the measured one, by 0.5 to 2.3 eV, about as much as it lay above plain r²SCAN's.", "Coordinates of k are in the reciprocal axes of the conventional cell.", "The remaining notes are on the crystal's structure and ground state.", "In a compound of low-spin Fe, Co or Ni without moments, the gap in r²SCAN+U can be too wide as well as too narrow."], "caution": "Some of these results are doubtful; see the notes after them.", "structure": {"origin_choice": 2, "cell": {"a": 6.253, "b": 8.578, "c": 17.617}, "sites": [["Na", "16g", 0.125, 0.125, 0.0473], ["Na", "16g", 0.125, 0.125, 0.3688], ["Ni", "16g", 0.125, 0.125, 0.5413], ["O", "16e", 0.4308, 0.125, 0.125], ["O", "32h", 0.0995, 0.3497, 0.7181]], "relaxed_in": "r²SCAN+U (U = 2.4 eV on Ni)", "starting_structure": "a guess, made by putting other elements into another crystal's structure, and relaxing or resizing it with learned potentials"}, "values": {"refractive_index_at_long_wavelengths": 2.46, "electronic_permittivity": 6.07, "refractive_index_at_589_nm": 2.79, "refractive_index_at_589_nm_by_polarisation": {"along a": 2.6, "along b": 2.88, "along c": 2.89}, "birefringence_at_long_wavelengths": 0.202, "birefringence_at_589_nm": 0.289, "abbe_number": null, "onset_of_direct_absorption_at_1_per_μm_eV": 2.73, "onset_above_band_gap_eV": 0.21, "onset_of_direct_absorption_at_10_per_μm_eV": 2.82, "direct_absorption_at_589_nm_per_μm": 0, "efficiency_of_an_ideal_solar_cell_0.5_μm_thick_by_direct_absorption_percent": 7.6}, "ground_state": {"method": "r²SCAN+U", "program": "dft", "energy_above_hull_meV_per_atom": 30, "magnetic_order": "none"}, "notes_on_the_results": {"notes": ["The shift to HSE06's gap, of 1.14 eV, is probably set by d or f levels. It would then be false for the other transitions, and this spectrum far from the real one.", "Every transition is moved up by 1.14 eV, which makes the least direct gap 2.70 eV, as in HSE06. The band gap in HSE06 is 2.52 eV, and without phonons nothing is absorbed between the two.", "The transition across r²SCAN+U's least direct gap, at a point near k = (0.55, 0, 0), is weak: its Kane energy 2|p|²/m is 0.02 eV, as a mean over polarisations (0.00 along a, 0.06 along b and 0.00 along c). The first transition at that point whose mean Kane energy is 1 eV or more lies 2.09 eV higher.", "Some polarisation reaches 1 per μm at 2.71 eV, and at 2.80 eV all of them do, a spread of 0.09 eV. By axis, it is first reached at 2.74 eV along a, 2.71 eV along b and 2.80 eV along c.", "Up to 10 eV, the mean ε₂, smoothed by 0.1 eV, has peaks of 9.0 at 3.8 eV, 11 at 4.7 eV and 2.5 at 7.0 eV.", "The mean index rises by 0.4331 from 656 to 486 nm, for an Abbe number of 4.1, which doesn't count, since the crystal absorbs at or near those wavelengths.", "Sunlight (AM1.5G) offers 6.0 mA/cm² above the band gap of 2.52 eV, of which a film 500 nm thick on a mirror, with no reflection at its front, absorbs 3.8 by direct transitions. With only the radiative loss of a perfect absorber with that gap, a film's efficiency would be 7.6%.", "If this gap lies between the filled and the empty d levels of Ni, HSE06 may overstate it, since in pyrite it sets such levels over 1 eV farther apart than GW does (Zhang and Jiang, 2021, Front. Chem. 9, 747972). The onsets would then be too high, and the index too low.", "The remaining notes are on the crystal's structure and ground state.", "Another structure of this formula, one from the Materials Project in space group C2/m, lies 8 meV per atom below the crystal."], "on_the_method": {"known_error": "In our test on pyrite, in which so large a shift was set by d levels, this method put the edge of absorption over 1 eV too high."}}, "run_times": {"this_property": ["HSE06 single point with band energies (24 atoms, 75 k-points, bands at 9 k-points): 73 s on 16 vCPUs (Intel Xeon).", "r²SCAN+U single point with independent-particle optics (24 atoms, 189 k-points, 186 bands, k·p interpolation between the k-points): 71 s on 16 vCPUs (Intel Xeon).", "r²SCAN+U single point with independent-particle optics (24 atoms, 189 k-points, 1 k-point for the optics, 52 empty bands): 23 s on 16 vCPUs (Intel Xeon).", "Together these used 45 vCPU-minutes."]}}